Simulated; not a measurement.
{"stack_from_the_bottom_up": "Ru(0001) | about 7.5 Cl atoms per nm² | Rh(111)", "subject": "The electrical resistance and the adhesion of a join that holds foreign atoms, such as an etch, a precursor or the air leaves, as at the floor of a via in a chip's wiring.", "series": ["Ru(0001) | about 7.5 Cl atoms per nm² | another conductor (what changes is that conductor, and with it the match of the lattices)", "Rh(111) | about 7.5 Cl atoms per nm² | another conductor (what changes is that conductor, and with it the match of the lattices)", "About 7.5 foreign atoms per nm² between Ru(0001) and Rh(111) (what changes is their element)"], "method": {"structure": "Plane-wave PAW r²SCAN in our DFT code, at 0 K, with a smooth cutoff centred on 450 eV and no spin–orbit coupling. The slab has 97 atoms and 57 Å², with vacuum beyond it and a dipole correction. Its crystals share one plane lattice, at which each bulk was relaxed along the normal. Each lead's outer planes keep that bulk's spacing, and the upper ones move as one block. The rest was relaxed with 12 k-points in the plane and 0.2 eV of Gaussian smearing, without spin.", "search": "The learned potentials PET-MAD-XS and PET-MAD proposed forms, in 1,620 relaxations and short anneals. Those varied each crystal's translation and twin, the foreign atoms' places, and the number of each lead's atoms at its face (by whole formula units), which come from or go to its bulk. 3 of 4 independent searches ended within 0.01 J/m² of PET-MAD's lowest. r²SCAN relaxed 13 forms, and the lowest that kept both leads' crystals whole is given, whose start PET-MAD had put 0.01 J/m² over its own. The faces, their orientation and the repeat were chosen, and the foreign atoms were kept at the join and from forming a gas's molecules, so their loss wasn't tried.", "resistance": "Landauer transmission at zero bias between two semi-infinite perfect crystals, from plane-wave PAW DFT in our DFT code, in r²SCAN, PBEsol and LAK (the meta-GGA of Lebeda, Aschebrock and Kümmel), all on one structure. The junction's potential comes from a slab of 187 atoms, with about 15 Å or more of each crystal, k-points that span 38 Å or more, a Gaussian smearing of 0.1 eV and no search for lower electronic states. Each crystal's potential comes from a bulk run of its own. The plane waves fade out smoothly around 450 eV in r²SCAN, 390 eV in PBEsol and 570 eV in LAK. The conductance per area, G, is averaged over the electrons' energies at 300 K, with the atoms at rest, and is summed over 100 inequivalent k-points in r²SCAN, on a fixed mesh of 14×14. With G₁ and G₂ the perfect crystals' ballistic conductances, the specific resistance is 1/G − (1/G₁ + 1/G₂)/2, a formula that takes the arriving electrons' directions to be randomised. 1 fΩ m² is 10⁻¹⁵ Ω m².", "adhesion": "The work of separation is the least that was found for a cut at the join, with the foreign atoms free to take any place on either face, so a fast crack may need more. The leads' atoms only relax after each such move, though that can rebuild a face. None comes from or goes to the bulk on parting, so the faces keep any vacancies of the join. The potentials relaxed 696 partings, and r²SCAN their best 6. Those came from two independent searches, whose works agreed within 0.01 J/m². They tried other places for the foreign atoms only in cuts that ran among them or within about a plane of the nearest, though then from any depth, and only relaxed the other cuts. Each half keeps the stack's plane lattice, and was shaken and relaxed by r²SCAN, with no other search for reconstructions. The energies are single points with 28 k-points and 0.15 eV of smearing, extrapolated to none, each with a search for lower electronic states, which tries other magnetic orders in r²SCAN only. PBEsol and RPBE use r²SCAN's structures, scaled evenly to their own mean volume of the two leads."}, "checks_and_errors": {"resistance": "This method missed its lab check. On sharp joins of 27 pairs of elemental metals, the main method differed from the resistances measured in cold, mostly sputtered multilayers by a factor of 1.8 on average, with 16 too high, and several off by over threefold. A magnet counted by a quarter of the sum of its two spins' resistances. Without the 4 pairs that mix most in those samples the mean factor was 1.6. Where two pairs' measurements differ by over 75%, it ordered them rightly 83% of the time. Through a layer of h-BN it was many orders of magnitude under the one measurement, whose transferred sheet may not have been in clean contact. We found no usable measurement for a conducting liner, a residue or a compound's join. As a second code, SIESTA with TBtrans repeated 88 of our smaller junctions in PBEsol, on the same structures and by the same formula. Of those, 53 had a liner or residue, and 81 were drawn at random. It gave no result on 2 more. It hadn't finished 2 more. Our DFT code's whole resistance differed from SIESTA's by a median 1.9%, and by at most 17%.", "adhesion": "Works of adhesion missed our lab check, on 12 similar pairs, nearly all with Cu. Clean cells at 0 K differed from the measurements, most of which were made hot, by 99% of their size on average (10 too high).", "our_tests_of_these_stacks": "In 12 stacks, longer leads with refined k-points moved the resistance by under 4%, but by 9% through graphene. In eight, denser k-points moved the work by under 1%. The structure is far less sure. Nearly tied forms have differed twofold in resistance. In ten such joins a repeat of 1.6 to 2 times the area, with nearly the same amount, changed the resistance by a median 11% and by up to 33%. It changed the work by a median 11% and by up to 43%, except that the weakest join's doubled. Those changes include any misses of the searches. In 12 drawn at random, a search of twice the effort from another seed ended over 0.01 J/m² lower twice and higher twice, by up to 0.09 J/m² (about 4% of a typical work). ", "limits": "A join with foreign atoms is in the lowest form that was found with the conductors' faces free to rearrange, and not as a process would leave it. Leads of one conductor are aligned or twinned, so their clean join has no ordinary grain boundary and little or no resistance, whereas two conductors' has its own. The repeat is too small for wide islands. Semilocal functionals can make an oxide or a halide conduct too well."}, "layers_in_r²SCAN": {"lower Ru": {"crystal": "hcp", "surface_cells": 9, "principal_strains_in_the_plane_percent": [-0.3, -0.3], "strain_along_the_normal_percent": 0.2}, "Cl": {"atoms": {"Cl": 4}, "atoms_per_nm2": 7.1, "range_of_their_heights_A": 0.45}, "upper Rh": {"crystal": "fcc", "surface_cells": 9, "principal_strains_in_the_plane_percent": [0.3, 0.3], "strain_along_the_normal_percent": -0.2, "least_angle_between_its_closest_rows_and_those_of_the_crystal_below_deg": 0}, "atoms_added_to_the_lower_and_the_upper_lead's_perfect_face": [0, 3]}, "resistance": {"by_method": {"r²SCAN": {"specific_resistance_fOhm_m2": 1.15, "conductance_per_fOhm_m2": 0.5977, "perfect_crystal's_ballistic_conductance_per_fOhm_m2": {"lower Ru": 1.71, "upper Rh": 2.18}, "percent_of_channels_reflected": {"lower Ru": 65.1, "upper Rh": 72.5}, "percent_that_must_reflect_for_want_of_a_channel_at_the_same_wavevector_of_this_cell": {"lower Ru": 0.0, "upper Rh": 22.0}, "change_in_the_resistance_on_every_other_k_point_percent": -1.8}, "PBEsol": {"specific_resistance_fOhm_m2": 1.06, "conductance_per_fOhm_m2": 0.6297, "perfect_crystal's_ballistic_conductance_per_fOhm_m2": {"lower Ru": 1.7, "upper Rh": 2.17}, "percent_of_channels_reflected": {"lower Ru": 63.1, "upper Rh": 71.0}, "percent_that_must_reflect_for_want_of_a_channel_at_the_same_wavevector_of_this_cell": {"lower Ru": 0.0, "upper Rh": 22.0}, "change_in_the_resistance_on_every_other_k_point_percent": -1.2}, "LAK": {"specific_resistance_fOhm_m2": 1.24, "conductance_per_fOhm_m2": 0.5695, "perfect_crystal's_ballistic_conductance_per_fOhm_m2": {"lower Ru": 1.73, "upper Rh": 2.21}, "percent_of_channels_reflected": {"lower Ru": 67.0, "upper Rh": 74.3}, "percent_that_must_reflect_for_want_of_a_channel_at_the_same_wavevector_of_this_cell": {"lower Ru": 1.0, "upper Rh": 22.0}, "change_in_the_resistance_on_every_other_k_point_percent": -1.7}}, "range_across_methods_as_percent_of_their_mean": 15.2, "what_it_adds_to_a_via_of_10_by_10_nm_in_r²SCAN_ohm": 11.5}, "adhesion": {"the weakest cut": {"work_of_separation_J_m2": {"r²SCAN": 1.34, "PBEsol": 1.59, "RPBE": 0.62}, "Cl_atoms_on_each_half": {"lower": 2, "upper": 2}, "outer_layers_of_each_relaxed_half_ending_at_its_face": {"lower": "9 Ru / 3 Rh + 1 Cl / 1 Cl", "upper": "9 Rh / 9 Rh / 2 Cl"}, "work_functions_of_the_parted_faces_in_r²SCAN_eV": {"lower half": 5.02, "upper half": 5.14}}}, "other_low_forms": [{"r²SCAN_energy_over_the_given_form_J_m2": 0.009, "r²SCAN_specific_resistance_fOhm_m2": 1.18}, {"r²SCAN_energy_over_the_given_form_J_m2": 0.032, "r²SCAN_specific_resistance_fOhm_m2": 1.09}], "with_copper_for_comparison": {"Cu(111) | about 7.5 Cl atoms per nm² | Cu(111)": {"specific_resistance_fOhm_m2": {"r²SCAN": 3.69, "PBEsol": 2.92, "LAK": 4.34}, "work_of_separation_J_m2": {"r²SCAN": 0.26, "PBEsol": 0.26}}}, "bonds_and_charges_in_r²SCAN": {"Cl": {"its_atoms": {"Cl": {"atoms": 4, "mean_bader_charge_e": -0.46, "mean_hirshfeld_moment_muB": 0.0}}, "their_neighbours": {"Cl-Cl": {"shortest_A": 3.02}, "Cl-Ru": {"shortest_A": 2.41, "within_2.96_A": {"for_each_atom": 1.5, "mean_A": 2.43}}, "Cl-Rh": {"shortest_A": 2.37, "within_2.93_A": {"for_each_atom": 1.5, "mean_A": 2.38}}}, "the_leads'_atoms_within_its_range_of_heights": {"Rh": {"atoms": 3, "mean_bader_charge_e": 0.06, "mean_hirshfeld_moment_muB": 0.01}}, "the_leads'_atoms_that_it_touches_beyond_that_range": {"Ru": {"atoms": 6, "mean_bader_charge_e": 0.13, "mean_hirshfeld_moment_muB": 0.0}, "Rh": {"atoms": 3, "mean_bader_charge_e": 0.09, "mean_hirshfeld_moment_muB": 0.01}}}, "the leads' deeper relaxed planes": {"lower Ru": {"Ru": {"atoms": 18, "mean_bader_charge_e": 0.02, "mean_hirshfeld_moment_muB": 0.0}}, "upper Rh": {"Rh": {"atoms": 18, "mean_bader_charge_e": 0.01, "mean_hirshfeld_moment_muB": -0.05}}}, "net_bader_charge_e_per_nm2": {"Cl": -3.3}}, "notes": ["From the bottom up, the repeat's layers of atoms around the Cl are 9 Ru / 9 Ru / 4 Cl + 3 Rh / 9 Rh, with 2.1, 2.2 and 2.4 Å between their mean heights. The plane there that the fewest bonds between the leads' atoms cross has 28% as many as in the lower crystal, counting a bond as fading from 2.77 to 3.09 Å.", "r²SCAN found moments of up to 0.4 μB in the stack, 0.3 μB in the lower half and 0.5 μB in the upper half, counting the slab's far faces. The other methods' single points lost them, so those moments may be an artefact of r²SCAN."], "structure": {"about": "The relaxed slab. Its first 18 atoms and its next 18 are perfect crystal, which the lower and the upper lead continue.", "cell_A": [[8.0875, 0.0, 0.0], [-4.0438, 7.004, 0.0], [0.0, 0.0, 35.0]], "atoms_A": [["Ru", 0.0, 0.0, 8.635], ["Ru", -1.348, 2.335, 8.635], ["Ru", -2.696, 4.669, 8.635], ["Ru", 2.696, 0.0, 8.635], ["Ru", 1.348, 2.335, 8.635], ["Ru", 0.0, 4.669, 8.635], ["Ru", 5.392, 0.0, 8.635], ["Ru", 4.044, 2.335, 8.635], ["Ru", 2.696, 4.669, 8.635], ["Ru", -2.696, 6.226, 6.5], ["Ru", 0.0, 1.556, 6.5], ["Ru", -1.348, 3.891, 6.5], ["Ru", 0.0, 6.226, 6.5], ["Ru", 2.696, 1.556, 6.5], ["Ru", 1.348, 3.891, 6.5], ["Ru", 2.696, 6.226, 6.5], ["Ru", 5.392, 1.556, 6.5], ["Ru", 4.044, 3.891, 6.5], ["Rh", -0.005, 1.561, 26.114], ["Rh", 2.691, 1.561, 26.114], ["Rh", 5.387, 1.561, 26.114], ["Rh", 2.691, 6.231, 26.114], ["Rh", -2.7, 6.231, 26.114], ["Rh", -0.005, 6.231, 26.114], ["Rh", 1.343, 3.896, 26.114], ["Rh", 4.039, 3.896, 26.114], ["Rh", -1.353, 3.896, 26.114], ["Rh", 6.735, 0.783, 28.304], ["Rh", 1.343, 0.783, 28.304], ["Rh", 4.039, 0.783, 28.304], ["Rh", 1.343, 5.452, 28.304], ["Rh", 4.039, 5.452, 28.304], ["Rh", -1.353, 5.452, 28.304], ["Rh", -0.005, 3.118, 28.304], ["Rh", 2.691, 3.118, 28.304], ["Rh", 5.387, 3.118, 28.304], ["Ru", -2.68, 6.226, 14.984], ["Ru", 0.01, 1.563, 14.969], ["Ru", -1.346, 3.876, 14.968], ["Ru", -0.042, 6.223, 15.01], ["Ru", 2.713, 1.592, 15.01], ["Ru", 1.336, 3.896, 14.968], ["Ru", 2.688, 6.235, 14.984], ["Ru", 5.416, 1.52, 15.011], ["Ru", 4.037, 3.876, 14.985], ["Ru", -0.006, 0.005, 12.924], ["Ru", 6.735, 2.328, 12.913], ["Ru", -2.69, 4.671, 12.923], ["Ru", 2.701, 0.015, 12.925], ["Ru", 1.356, 2.334, 12.912], ["Ru", -0.004, 4.678, 12.913], ["Ru", 5.377, -0.002, 12.924], ["Ru", 4.054, 2.323, 12.924], ["Ru", 2.695, 4.661, 12.923], ["Ru", -2.696, 6.226, 10.777], ["Ru", 0.001, 1.558, 10.764], ["Ru", -1.347, 3.888, 10.765], ["Ru", -0.005, 6.222, 10.757], ["Ru", 2.695, 1.562, 10.757], ["Ru", 1.346, 3.889, 10.765], ["Ru", 2.696, 6.224, 10.777], ["Ru", 5.397, 1.552, 10.757], ["Ru", 4.045, 3.89, 10.777], ["Rh", 4.039, 3.879, 19.593], ["Rh", -1.359, 3.913, 19.59], ["Rh", 1.362, 3.888, 19.59], ["Rh", 2.717, 1.566, 19.557], ["Rh", 5.381, 1.533, 19.556], ["Rh", -0.018, 1.545, 19.589], ["Rh", -2.69, 6.235, 19.592], ["Rh", -0.024, 6.247, 19.554], ["Rh", 2.679, 6.234, 19.591], ["Rh", 2.691, 3.12, 21.74], ["Rh", 5.388, 3.109, 21.759], ["Rh", -0.005, 3.115, 21.733], ["Rh", 1.347, 0.784, 21.759], ["Rh", 4.039, 0.78, 21.748], ["Rh", 6.739, 0.777, 21.739], ["Rh", 4.039, 5.45, 21.744], ["Rh", -1.357, 5.447, 21.739], ["Rh", 1.338, 5.451, 21.759], ["Rh", 1.347, 2.338, 23.929], ["Rh", 4.041, 2.335, 23.941], ["Rh", -1.354, 2.333, 23.929], ["Rh", -0.002, 0.001, 23.952], ["Rh", 2.693, 0.007, 23.941], ["Rh", 5.384, 0.002, 23.94], ["Rh", 2.691, 4.675, 23.953], ["Rh", -2.703, 4.671, 23.952], ["Rh", -0.008, 4.677, 23.929], ["Cl", 1.214, 4.478, 17.302], ["Cl", 4.046, 5.447, 16.858], ["Cl", 0.571, 1.378, 17.304], ["Cl", -1.79, 3.481, 17.304], ["Rh", 1.164, 6.861, 17.261], ["Rh", 2.661, 0.232, 17.262], ["Rh", 4.258, 2.248, 17.259]]}, "run_times": ["r²SCAN relaxation of a bulk crystal, in our DFT code, 2 runs (1 to 2 atoms): 4 to 7 s each on 8 vCPUs (AMD EPYC).", "r²SCAN relaxation of the bulk crystals on their common plane lattice, in our DFT code (1 atoms): 18 s on 16 vCPUs (Intel Xeon 6975P-C).", "search for the stack's forms with the learned potentials PET-MAD-XS and PET-MAD, 4 runs (97 atoms): 1,969 to 4,954 s each on 16 vCPUs (AMD EPYC, Intel Xeon).", "r²SCAN relaxation of the stack, in our DFT code, 13 runs (97 to 98 atoms): 290 to 1,102 s each on 16 vCPUs (AMD EPYC, Intel Xeon).", "r²SCAN single point of a strained bulk crystal, in our DFT code, 2 runs (1 to 2 atoms): 13 to 35 s each on 16 vCPUs (AMD EPYC, Intel Xeon).", "r²SCAN single point, in our DFT code, 5 runs (47 to 97 atoms): 1,391 to 4,065 s each on 16 vCPUs (AMD EPYC, Intel Xeon).", "search for the weakest cut with the learned potentials PET-MAD-XS and PET-MAD, 2 runs (97 atoms): 170 to 177 s each on 16 vCPUs (AMD EPYC).", "r²SCAN relaxation of one of the parted halves, in our DFT code, 12 runs (45 to 52 atoms): 50 to 356 s each on 16 vCPUs (AMD EPYC, Intel Xeon).", "PBEsol relaxation of a bulk crystal, in our DFT code, 2 runs (1 to 2 atoms): 9 to 10 s each on 8 vCPUs (AMD EPYC).", "PBEsol single point, in our DFT code, 2 runs (47 to 50 atoms): 139 to 275 s each on 16 vCPUs (AMD EPYC, Intel Xeon).", "RPBE relaxation of a bulk crystal, in our DFT code, 2 runs (1 to 2 atoms): 6 to 7 s each on 8 vCPUs (AMD EPYC).", "RPBE single point, in our DFT code, 2 runs (47 to 50 atoms): 283 to 469 s each on 16 vCPUs (Intel Xeon).", "PBEsol single point, in our DFT code (97 atoms): 21 s on one H100.", "RPBE single point, in our DFT code (97 atoms): 36 s on one H100.", "r²SCAN transmission in our DFT code, 3 runs (187 atoms): 104 to 108 s each on one H100.", "PBEsol transmission in our DFT code (187 atoms): 90 s on one H100.", "LAK transmission in our DFT code (187 atoms): 122 s on one H100."]}